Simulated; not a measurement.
{"formula": "BaRhSb", "space_group": "P2_13", "property": "relaxed structure and formation energy", "method": {"name": "r²SCAN+rVV10", "program": "dft", "known_error": "On compounds with a large volume per atom in our tests, it missed measured formation enthalpies by 0.06 eV per atom and volumes by 1.7% on average. Its competing phases and elements may have used any of our builds. Put on one zero, their energies agreed within 0.13 meV per atom in nine of ten, but about one magnetic run in fifty ended in another state."}, "notes": ["A learned potential took the relaxation's first steps, and DFT finished it. No distortion of lower symmetry was looked for, except any that an order of spins or orbitals brings, so the crystal may be unstable against one.", "The values with spin–orbit coupling rest on a further run, with no atom moved. All the others leave it out.", "The hull is built from a list of measured and predicted phases of these elements, in the same method. Most of those were relaxed by a learned potential and then loosely by DFT, which in a few left the potential's cell as it was.", "In our tests the cohesive energies of 22 transition metals missed by 0.4 eV per atom on average, and a compound carries its elements' errors in proportion.", "The states at the Fermi level are averaged over about 0.1 eV.", "The formation energy is relative to bcc Ba, fcc Rh and rhombohedral Sb."], "values": {"formation_energy_eV_per_atom": -0.893, "energy_above_hull_meV_per_atom": 18, "cohesive_energy_eV_per_atom": 4.51, "band_gap_eV": 0.0, "states_at_fermi_level_per_eV_per_atom": 0.25, "unenhanced_sommerfeld_coefficient_mJ_per_K2_per_mol_of_atoms": 0.58, "density_g_per_cm3": 6.98, "volume_Å3_per_atom": 28.71, "magnetic_order": "none", "formation_energy_with_spin_orbit_eV_per_atom": -0.89, "band_gap_with_spin_orbit_eV": 0.0, "states_at_fermi_level_with_spin_orbit_per_eV_per_atom": 0.25, "dimensions_of_bonding": 3, "is_polar": false, "nearest_neighbours_Å": {"Rh–Sb": 2.53, "Ba–Rh": 3.23}, "neighbours": {"Ba": "4 Rh (1 at 3.23 and 3 at 3.51 Å) and 7 Sb (3 at 3.68, 1 at 3.73 and 3 at 3.84 Å)", "Rh": "3 Sb at 2.53 Å and 4 Ba (1 at 3.23 and 3 at 3.51 Å)", "Sb": "3 Rh at 2.53 Å and 7 Ba (3 at 3.68, 1 at 3.73 and 3 at 3.84 Å)"}, "lowest_mixture_of_other_formulas": [{"formula": "Ba5Sb4", "space_group": "Cmce", "share_of_atoms": 0.5, "formation_energy_eV_per_atom": -1.316, "structure_is_from": "the Materials Project"}, {"formula": "BaRh2Sb2", "space_group": "C2/c", "share_of_atoms": 0.278, "formation_energy_eV_per_atom": -0.811, "structure_is_from": "our own calculations"}, {"formula": "Rh", "share_of_atoms": 0.222}], "energy_above_that_mixture_meV_per_atom": -10}, "structure": {"cell": {"a": 7.01}, "sites": [["Ba", "4a", 0.1025, 0.1025, 0.1025], ["Rh", "4a", 0.8362, 0.8362, 0.8362], ["Sb", "4a", 0.4095, 0.4095, 0.4095]], "relaxed_in": "r²SCAN+rVV10", "before_relaxation": {"source": "a calculated one from the Open Quantum Materials Database", "space_group": "P2_13", "cell": {"a": 7.083}, "sites": [["Ba", "4a", 0.105, 0.105, 0.105], ["Rh", "4a", 0.8362, 0.8362, 0.8362], ["Sb", "4a", 0.4096, 0.4096, 0.4096]]}}, "notes_on_the_results": {"notes": ["The crystal lies 18 meV per atom above another structure of this formula, one built by analogy with a form of BaRhSn, in space group P2_1/c. That structure has a formation energy of −0.911 eV per atom and 28.0 Å³ per atom, and is listed with 12 atoms in its primitive cell. On its own mesh of k-points, that structure's gap is zero in r²SCAN+rVV10.", "The relaxed crystal is itself among the listed phases, one from OQMD.", "No lower state came from starting with parallel spins.", "It has no gap, as the valence and conduction bands overlap, by at least 0.69 eV.", "With spin–orbit coupling it has no gap, as the valence and conduction bands overlap by at least 0.73 eV. Without it there is none, as they overlap by at least 0.69 eV. The two overlaps come from different k-points, so a change in them needn't all be the coupling's."]}, "run_times": {"relaxation_and_ground_state": ["The learned potential PET-MAD, first guess at the structure, which DFT may not use (12 atoms): 16 s on 4 vCPUs (AMD EPYC).", "r²SCAN+rVV10 single point, 4 runs (12 atoms): from 10 s (32 k-points, spin-polarised) to 20 s (250 k-points) on 4 vCPUs (Intel Xeon), summing to 60 s.", "r²SCAN+rVV10 single point (12 atoms, 5×5×5 k-mesh, spin-polarised, light settings): 8 s on 16 vCPUs (AMD EPYC).", "r²SCAN+rVV10 relaxation (12 atoms, 108 k-points, 5 steps): 14 s on 16 vCPUs (AMD EPYC).", "r²SCAN+rVV10 single point with band energies (12 atoms, 128 k-points, bands at 58 k-points): 84 s on 4 vCPUs (Intel Xeon Platinum 8488C).", "r²SCAN+rVV10 single point with band energies, 2 runs (12 atoms, 128 k-points): 10 s (bands at 9 k-points) and 31 s (bands at 163 k-points) on 16 vCPUs (AMD EPYC).", "r²SCAN+rVV10 single point with density of states (12 atoms, 54 k-points, 432-point k-mesh for the density of states): 32 s on 4 vCPUs (Intel Xeon 6975P-C).", "r²SCAN+rVV10+SOC single point with density of states (12 atoms, 54 k-points, 432-point k-mesh for the density of states): 32 s on 16 vCPUs (AMD EPYC).", "r²SCAN+rVV10+SOC single point with band energies, 2 runs (12 atoms, 54 k-points, bands at 10 k-points): 39 to 71 s each on 4 vCPUs.", "Together these used 45 vCPU-minutes."]}}